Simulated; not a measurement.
{"formula": "CeCu2Sn2", "space_group": "P4/nmm", "property": "magnetic moments under pressure", "method": {"name": "r²SCAN, from cells of slightly less and more volume with the shape and atoms relaxed, at 0 K", "program": "dft", "known_error": "In our tests of r²SCAN on three strongly magnetic metals, the net moment's fall with pressure was within 12% of the measured one in two of them, but three times too small in YFe₂, and in 29 crystals whose d ln m/d ln V was 1 or more, another meta-GGA found no magnetic order in half, and typically differed by a factor of two in the rest."}, "notes": ["The values leave out spin–orbit coupling.", "The remaining notes are on the crystal's structure and ground state.", "r²SCAN leaves the 4f electron of trivalent Ce at the Fermi level, which can make an insulator a metal. A partly filled 4f shell has several states in r²SCAN, and a calculation can end in one that is up to 0.1 eV per atom above the lowest.", "r²SCAN can give a metal moments that are too large, or that the real one lacks, and can choose the wrong order."], "caution": "Some of these results are doubtful; see the notes after them.", "values": {"log_moment_slope_with_log_volume": 0.53, "hydrostatic_bulk_modulus_GPa": 81.9}, "structure": {"origin_choice": 2, "cell": {"a": 4.487, "c": 10.491}, "sites": [["Ce", "2c", 0.25, 0.25, 0.2391], ["Cu", "2a", 0.75, 0.25, 0], ["Cu", "2c", 0.25, 0.25, 0.6335], ["Sn", "2b", 0.75, 0.25, 0.5], ["Sn", "2c", 0.25, 0.25, 0.8744]], "relaxed_in": "r²SCAN", "starting_structure": "a calculated one from the Materials Project"}, "ground_state": {"method": "r²SCAN", "program": "dft", "energy_above_hull_meV_per_atom": 0, "magnetic_order": "antiferromagnetic"}, "notes_on_the_results": {"notes": ["With 2% less and more volume (steps of 0.02 in ln V), and the shape and atoms relaxed, in the same magnetic order, the pressure changes by +1.71 and −1.56 GPa, which is a bulk modulus of 81.9 GPa. Each 1% of volume changes a by 0.33% and c by 0.33%.", "The integral of the spin density's size, which is 0.23 μB per atom, changes by −1.08% when squeezed and by +1.03% when stretched, so d ln m/d ln V is 0.53.", "Its elastic constants didn't settle whether the structure is mechanically stable, and these results are for it with its symmetry kept.", "The remaining notes are on the crystal's structure and ground state.", "Learned potentials relaxed some other structures of this formula and put them higher, and DFT didn't calculate them, so one may still be lower."]}, "run_times": {"this_property": ["r²SCAN relaxation in a fixed cell, 8 runs (20 atoms, 216 k-points, spin-polarised): from 2.7 min (1 step) to 5.0 min (2 steps) on 16 vCPUs (AMD EPYC), summing to 29 min."]}}